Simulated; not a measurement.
{"series": "The ions of Ru(acac)ₙ, in the gas", "what_changes": "the number of acac ligands, n", "about": "These values are gathered from the members' own records, and the series may have further members that aren't given here. A pair of members is compared in the methods that have both. The methods disagree on it if two put it in opposite orders, each by more than any stated margin, and it's otherwise too close to tell if one is within that margin. Signs are counted likewise. A percentage is null where the mean size is within the margin. Agreement between methods doesn't show that they're right.", "quantities": [{"quantity": "the vertical ionisation energy, in eV", "methods_and_checks": ["Single points in PySCF, in a triple-zeta basis with diffuse functions (quadruple zeta for CCSD(T)), on ωB97X-D3(BJ) structures, with a shared spin–orbit shift and, unless the value is vertical, zero-point energy. A member may never have been made. The check that follows covers only the members that are marked as within it. On 24 measured vertical ionisation energies of transition metals' compounds (d⁰ and d¹⁰ halides and oxides, metallocenes and two carbonyls), ωB97M-V is off by a mean of 0.22 eV (2.3%), which passes the limit of 5% that was set beforehand, as do its trends."], "members": [{"member": "Ru(acac)", "note": "The quartet of Ru(acac) lies too close to its doublet to be sure of its spin.", "ωB97M-V": 6.6, "PBE0-D3(BJ)": 6.47, "r²SCAN-D4": 6.45, "B2GP-PLYP-D3(BJ)": 6.57, "CCSD(T)": 6.59}, {"member": "Ru(acac)2", "ωB97M-V": 6.85, "PBE0-D3(BJ)": 6.55, "r²SCAN-D4": 6.4, "B2GP-PLYP-D3(BJ)": 6.71}, {"member": "Ru(acac)3", "ωB97M-V": 6.92, "PBE0-D3(BJ)": 6.54, "r²SCAN-D4": 6.24, "B2GP-PLYP-D3(BJ)": 6.63}], "agreement": {"margin": 0.05, "all methods": {"on_each_member's_sign": {"agree": 3, "disagree": 0}, "on_each_pair's_order": {"agree": 0, "disagree": 2, "too_close_to_tell": 1}}, "PBE0-D3(BJ) against ωB97M-V": {"on_each_member's_sign": {"agree": 3, "disagree": 0}, "on_each_pair's_order": {"agree": 2, "disagree": 0, "too_close_to_tell": 1}, "mean_difference": -0.27, "mean_absolute_difference_as_percent_of_the_mean_size": 4.0, "mean_absolute_difference_in_changes_between_members_as_percent_of_their_mean_size": 78.1}, "r²SCAN-D4 against ωB97M-V": {"on_each_member's_sign": {"agree": 3, "disagree": 0}, "on_each_pair's_order": {"agree": 0, "disagree": 2, "too_close_to_tell": 1}, "mean_difference": -0.427, "mean_absolute_difference_as_percent_of_the_mean_size": 6.3, "mean_absolute_difference_in_changes_between_members_as_percent_of_their_mean_size": 165.6}, "B2GP-PLYP-D3(BJ) against ωB97M-V": {"on_each_member's_sign": {"agree": 3, "disagree": 0}, "on_each_pair's_order": {"agree": 2, "disagree": 1}, "mean_difference": -0.153, "mean_absolute_difference_as_percent_of_the_mean_size": 2.3, "mean_absolute_difference_in_changes_between_members_as_percent_of_their_mean_size": 81.3}}}, {"quantity": "the adiabatic ionisation energy, in eV", "methods_and_checks": ["Single points in PySCF, in a triple-zeta basis with diffuse functions (quadruple zeta for CCSD(T)), on ωB97X-D3(BJ) structures, with a shared spin–orbit shift and, unless the value is vertical, zero-point energy. A member may never have been made. Each ion has the lowest form that any start reached. Other isomers weren't searched for, and may lie lower. The check that follows covers only the members that are marked as within it. On 23 measured adiabatic ionisation energies of transition metals' compounds (small oxides, carbonyls, Cp compounds and three monofluorides), ωB97M-V is off by a mean of 0.22 eV (2.9%), which passes the limit of 5% that was set beforehand, as do its trends."], "members": [{"member": "Ru(acac)", "note": "The quartet of Ru(acac) lies too close to its doublet to be sure of its spin.", "ωB97M-V": 6.54, "PBE0-D3(BJ)": 6.4, "r²SCAN-D4": 6.38, "B2GP-PLYP-D3(BJ)": 6.49, "CCSD(T)": 6.52}, {"member": "Ru(acac)2", "note": "In PBE0-D3(BJ) and r²SCAN-D4, Ru(acac)2⁺ slid away from the electronic state that it started in.", "ωB97M-V": 6.55, "PBE0-D3(BJ)": 6.27, "r²SCAN-D4": 6.14, "B2GP-PLYP-D3(BJ)": 6.43}, {"member": "Ru(acac)3", "ωB97M-V": 6.69, "PBE0-D3(BJ)": 6.34, "r²SCAN-D4": 6.09, "B2GP-PLYP-D3(BJ)": 6.41}], "agreement": {"margin": 0.05, "all methods": {"on_each_member's_sign": {"agree": 3, "disagree": 0}, "on_each_pair's_order": {"agree": 0, "disagree": 1, "too_close_to_tell": 2}}, "PBE0-D3(BJ) against ωB97M-V": {"on_each_member's_sign": {"agree": 3, "disagree": 0}, "on_each_pair's_order": {"agree": 1, "disagree": 1, "too_close_to_tell": 1}, "mean_difference": -0.257, "mean_absolute_difference_as_percent_of_the_mean_size": 3.9, "mean_absolute_difference_in_changes_between_members_as_percent_of_their_mean_size": 140.0}, "r²SCAN-D4 against ωB97M-V": {"on_each_member's_sign": {"agree": 3, "disagree": 0}, "on_each_pair's_order": {"agree": 0, "disagree": 1, "too_close_to_tell": 2}, "mean_difference": -0.39, "mean_absolute_difference_as_percent_of_the_mean_size": 5.9, "mean_absolute_difference_in_changes_between_members_as_percent_of_their_mean_size": 293.3}, "B2GP-PLYP-D3(BJ) against ωB97M-V": {"on_each_member's_sign": {"agree": 3, "disagree": 0}, "on_each_pair's_order": {"agree": 0, "disagree": 1, "too_close_to_tell": 2}, "mean_difference": -0.15, "mean_absolute_difference_as_percent_of_the_mean_size": 2.3, "mean_absolute_difference_in_changes_between_members_as_percent_of_their_mean_size": 153.3}}}, {"quantity": "the adiabatic electron affinity, in eV", "methods_and_checks": ["Single points in PySCF, in a triple-zeta basis with diffuse functions (quadruple zeta for CCSD(T)), on ωB97X-D3(BJ) structures, with a shared spin–orbit shift and, unless the value is vertical, zero-point energy. A member may never have been made. Each ion has the lowest form that any start reached. Other isomers weren't searched for, and may lie lower. The check that follows covers only the members that are marked as within it. On 36 measured adiabatic electron affinities of transition metals' compounds (mostly oxides and carbonyls, with only two halides), ωB97M-V is off by a mean of 0.20 eV (9.8%), which passes the limit of 12% that was set beforehand, as do its trends."], "members": [{"member": "Ru(acac)", "note": "The quartet of Ru(acac) lies too close to its doublet to be sure of its spin.", "ωB97M-V": 0.54, "PBE0-D3(BJ)": 0.69, "r²SCAN-D4": 0.81, "B2GP-PLYP-D3(BJ)": 0.69, "CCSD(T)": 0.81}, {"member": "Ru(acac)2", "ωB97M-V": 0.97, "PBE0-D3(BJ)": 1.04, "r²SCAN-D4": 1.13, "B2GP-PLYP-D3(BJ)": 1.32}, {"member": "Ru(acac)3", "ωB97M-V": 1.68, "PBE0-D3(BJ)": 1.55, "r²SCAN-D4": 1.57, "B2GP-PLYP-D3(BJ)": 1.64}], "agreement": {"margin": 0.05, "all methods": {"on_each_member's_sign": {"agree": 3, "disagree": 0}, "on_each_pair's_order": {"agree": 3, "disagree": 0}}, "PBE0-D3(BJ) against ωB97M-V": {"on_each_member's_sign": {"agree": 3, "disagree": 0}, "on_each_pair's_order": {"agree": 3, "disagree": 0}, "mean_difference": 0.03, "mean_absolute_difference_as_percent_of_the_mean_size": 11.0, "mean_absolute_difference_in_changes_between_members_as_percent_of_their_mean_size": 24.6}, "r²SCAN-D4 against ωB97M-V": {"on_each_member's_sign": {"agree": 3, "disagree": 0}, "on_each_pair's_order": {"agree": 3, "disagree": 0}, "mean_difference": 0.107, "mean_absolute_difference_as_percent_of_the_mean_size": 16.9, "mean_absolute_difference_in_changes_between_members_as_percent_of_their_mean_size": 33.3}, "B2GP-PLYP-D3(BJ) against ωB97M-V": {"on_each_member's_sign": {"agree": 3, "disagree": 0}, "on_each_pair's_order": {"agree": 3, "disagree": 0}, "mean_difference": 0.153, "mean_absolute_difference_as_percent_of_the_mean_size": 16.9, "mean_absolute_difference_in_changes_between_members_as_percent_of_their_mean_size": 34.2}}}, {"quantity": "the peak of the total cross section for ionisation by electrons, in Å²", "methods_and_checks": ["The binary-encounter-Bethe (BEB) model, on PySCF's Hartree–Fock orbitals with its threshold moved to DFT's ionisation energy, or on G₀W₀'s levels from ωB97X-D3(BJ). Both have core potentials beyond Ne. On 1 measured peak cross section of a transition metal's compound, BEB on Hartree–Fock's levels is off by 0.30 Å² (2.0%), but that is too few to judge."], "members": [{"member": "Ru(acac)", "note": "The quartet of Ru(acac) lies too close to its doublet to be sure of its spin.", "BEB on Hartree–Fock's levels": 20.9, "BEB on G₀W₀'s levels": 25.3}, {"member": "Ru(acac)2", "BEB on Hartree–Fock's levels": 32.7, "BEB on G₀W₀'s levels": 39.5}, {"member": "Ru(acac)3", "BEB on Hartree–Fock's levels": 46.4, "BEB on G₀W₀'s levels": 56.6}], "agreement": {"BEB on G₀W₀'s levels against BEB on Hartree–Fock's levels": {"on_each_member's_sign": {"agree": 3, "disagree": 0}, "on_each_pair's_order": {"agree": 3, "disagree": 0}, "mean_difference": 7.13, "mean_absolute_difference_as_percent_of_the_mean_size": 21.4, "mean_absolute_difference_in_changes_between_members_as_percent_of_their_mean_size": 22.7}}}, {"quantity": "the mean static electronic polarisability, in Å³", "methods_and_checks": ["ωB97M-V without its VV10 term, in PySCF, with all electrons in x2c-TZVPPall and diffuse functions. The polarisability is the electronic part alone, from the dipole in small static fields. The check that follows covers only the members that are marked as within it. On 16 measured polarisabilities (of hydrides, halides, three metallocenes and OsO4), ωB97M-V is off by a mean of 0.31 Å³ (3.6%), which passes the limit of 6% that was set beforehand, as do its trends."], "members": [{"member": "Ru(acac)", "note": "The quartet of Ru(acac) lies too close to its doublet to be sure of its spin.", "ωB97M-V": 16.8}, {"member": "Ru(acac)2", "ωB97M-V": 27.3}, {"member": "Ru(acac)3", "ωB97M-V": 37.7}]}]}